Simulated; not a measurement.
{"formula": "LaAgCd", "space_group": "P-6m2", "property": "orbital make-up of the electronic states", "method": {"name": "r²SCAN, with Löwdin's projections of the states", "program": "our DFT code", "known_error": "In our tests on 61 crystals, our DFT code and VASP agreed within 0.05 eV on a centre and 1 point on a share nine times in ten, but another choice of orbitals often changes a share by 10 to 60% of itself, and typically moves a centre by 0.1 eV, or by 0.3 for an early metal's d and 0.7 for a metal's p."}, "notes": ["Our DFT code projects the states on free atoms' orbitals, made orthogonal by Löwdin's method, and our own script averages over energy, so counts and shares are approximate.", "A shell's centre is the mean energy of the middle 80% of its filled states, over all its element's atoms, and its marks are the means around their 10% and 90% points. Its count includes its share of the bonds, so a formally empty shell has one too.", "In our tests against measurement (in arXiv:1505.05245 and arXiv:2007.11150), r²SCAN put the d states of Zn and Cd 1.6 to 3.2 eV too high.", "Energies are from the Fermi level, and states are counted down to −12 eV, or −17 for La 5d and Cd 4d. A shell may have gaps between its marks, so its centre is a mean and needn't be a level. Weight in a distant band can pull a mark far out, and the centre too.", "Densities of states are of both spins, and are converged to about 5%, except beside narrow peaks and in dips. Those at the Fermi level are averaged over about 0.1 eV, so beside a steep edge they take in its tail.", "The rest of the states lies in shells that aren't named, such as most elements' outer s, or in no orbital, as between the atoms. Most metals' empty p shells aren't projected on, so their neighbours' counts and shares take in part of that weight.", "The d shell of La is wide enough to take in part of the neighbours' states, so its weight in the filled states and at the Fermi level can be too high.", "The f shell of La is empty in the free atom, so its count is mixed in from other states, and its weight in the filled states and at the Fermi level depends much on the projection."], "structure": {"cell": {"a": 4.966, "c": 3.584}, "sites": [["La", "1a", 0, 0, 0], ["Ag", "1d", "1/3", "2/3", 0.5], ["Cd", "1f", "2/3", "1/3", 0.5]], "relaxed_in": "r²SCAN", "starting_structure": "a calculated one from the Alexandria database"}, "values": {"filled_shells": {"La 5d": {"electrons_per_atom": 2.6, "centre_eV": -1.71, "lower_mark_eV": -5.0, "upper_mark_eV": -0.2}, "La 4f": {"electrons_per_atom": 0.2, "centre_eV": -1.2, "lower_mark_eV": -5.2, "upper_mark_eV": -0.1}, "Ag 4d": {"electrons_per_atom": 9.8, "centre_eV": -4.91, "lower_mark_eV": -5.3, "upper_mark_eV": -4.5}, "Cd 4d": {"electrons_per_atom": 9.9, "centre_eV": -9.02, "lower_mark_eV": -9.1, "upper_mark_eV": -8.9}}, "states_at_the_fermi_level_per_eV_per_atom": 0.55, "mean_states_per_eV_per_atom_in_ranges_from_the_fermi_level": {"−1.5 to 0 eV": 0.55, "−0.3 to 0 eV": 0.68, "0 to 0.3 eV": 0.58, "0 to 1.5 eV": 0.76}, "shares_at_the_fermi_level_percent": {"La 5d": 60, "La 4f": 7, "Ag 4d": 2, "Cd 4d": 1, "the rest": 30}, "states_at_the_fermi_level_per_eV_per_atom_of_its_element": {"La 5d": 0.99, "La 4f": 0.12, "Ag 4d": 0.039, "Cd 4d": 0.009}}, "ground_state": {"method": "r²SCAN", "program": "our DFT code", "energy_above_hull_meV_per_atom": 0, "magnetic_order": "none"}, "notes_on_the_results": {"notes": ["Within 1.5 eV of the Fermi level the density of states, per eV and atom and averaged over about 0.1 eV, is highest (1.05) at +0.80 eV. It stays above half of that from +0.12 to +1.03 eV. Within 1.5 eV of the Fermi level it is lowest (0.25) at −1.10 eV."]}, "run_times": {"this_property": ["Our DFT code, r²SCAN single point with density of states, 2 runs (3 atoms, 640 k-points, 4,050-point k-mesh for the density of states, spin-polarised): 92 to 98 s each on 4 vCPUs (Intel Xeon)."]}}